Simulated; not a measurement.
{"formula": "SrCu2SiSe4", "space_group": "I222", "property": "orbital make-up of the electronic states", "method": {"name": "r²SCAN, with Löwdin's projections of the states", "program": "our DFT code", "known_error": "In our tests on 61 crystals, our DFT code and VASP agreed within 0.05 eV on a centre and 1 point on a share nine times in ten, but another choice of orbitals often changes a share by 10 to 60% of itself, and typically moves a centre by 0.1 eV, or by 0.3 for an early metal's d and 0.7 for a metal's p."}, "notes": ["Our DFT code projects the states on free atoms' orbitals, made orthogonal by Löwdin's method, and our own script averages over energy, so counts and shares are approximate.", "A shell's centre is the mean energy of the middle 80% of its filled states, over all its element's atoms, and its marks are the means around their 10% and 90% points. Its count includes its share of the bonds, so a formally empty shell has one too.", "Energies are from the valence-band top, and states are counted down to −12 eV, or −17 for Si 3p and Se 4p. A shell may have gaps between its marks, so its centre is a mean and needn't be a level. Weight in a distant band can pull a mark far out, and the centre too.", "The shares of the highest filled and the lowest empty state are means over any states that are degenerate with them. Those within 0.3 eV can differ, since a flatter band nearby can outweigh that state.", "The empty d shell of Sr is projected on for the shares, and not for the counts.", "The d shell of Sr is wide enough to take in part of the neighbours' states, so its weight in the filled states can be too high.", "These states are calculated without spin–orbit coupling, which would split Se 4p.", "The remaining notes are on the crystal's structure and ground state.", "r²SCAN puts Cu's and Ag's filled d levels too high, so such a compound's gap is typically 0.6 to 1.1 eV too narrow, and can close."], "caution": "Some of these results are doubtful; see the notes after them.", "structure": {"cell": {"a": 6.501, "b": 7.235, "c": 8.02}, "sites": [["Sr", "2a", 0, 0, 0], ["Cu", "4j", 0, 0.5, 0.1636], ["Si", "2c", 0, 0, 0.5], ["Se", "8k", 0.2045, 0.1816, 0.6646]], "relaxed_in": "r²SCAN", "starting_structure": "a calculated one, made by putting other elements into a structure from the Materials Project or the Crystallography Open Database and relaxing it with the learned potential PET-OMat"}, "values": {"filled_shells": {"Cu 3d": {"electrons_per_atom": 9.8, "centre_eV": -2.42, "lower_mark_eV": -3.8, "upper_mark_eV": -1.6}, "Si 3p": {"electrons_per_atom": 2.3, "centre_eV": null, "lower_mark_eV": null, "upper_mark_eV": -3.6}, "Se 4p": {"electrons_per_atom": 4.8, "centre_eV": -4.03, "lower_mark_eV": -6.5, "upper_mark_eV": -1.8}}, "shares_within_0.3_eV_of_the_valence_band_top_percent": {"Se 4p": 46, "Cu 3d": 42, "Si 3p": 1, "Sr 4d": 1, "the rest": 11}, "shares_within_0.3_eV_of_the_conduction_band_bottom_percent": {"Sr 4d": 26, "Se 4p": 26, "Cu 3d": 4, "Si 3p": 1, "the rest": 43}, "shares_of_the_highest_filled_state_percent": {"Se 4p": 49, "Cu 3d": 41, "the rest": 10}, "shares_of_the_lowest_empty_state_percent": {"Sr 4d": 28, "Se 4p": 24, "Cu 3d": 4, "the rest": 43}}, "ground_state": {"method": "r²SCAN", "program": "our DFT code", "energy_above_hull_meV_per_atom": 45, "magnetic_order": "none"}, "notes_on_the_results": {"notes": ["Part of Si 3p lies far down, among the s bands, which pull its lower mark down to −14.3 eV, and can pull its centre too, which comes out at −7.55 eV, so neither is given as a value.", "The rest of the states lies in shells that aren't named, such as most elements' outer s, or in no orbital, as between the atoms. At the conduction-band bottom it is so large that the named shells are a poor description. Most metals' empty p shells aren't projected on, so their neighbours' counts and shares take in part of that weight.", "The remaining notes are on the crystal's structure and ground state.", "Another structure of this formula, one from our own calculations in space group Ama2, lies 42 meV per atom below the crystal."]}, "run_times": {"this_property": ["Our DFT code, r²SCAN single point with density of states, 2 runs (8 atoms, 6×6×6 k-mesh, 12×12×12 k-mesh for the density of states): 32 to 37 s each on 16 vCPUs (AMD EPYC).", "Of these, the runs added for the analysis of the shells (methods run: r²SCAN) used 9.9 vCPU-minutes.", "Of these, the runs added for the analysis of the band edges (methods run: r²SCAN) used 8.5 vCPU-minutes.", "A calculation may also rest on runs that weren't added for it."]}}